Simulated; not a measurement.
{"formula": "Mn3Pd12Cu", "space_group": "P4/mmm", "property": "orbital make-up of the electronic states", "method": {"name": "r²SCAN, with Löwdin's projections of the states", "program": "our DFT code", "known_error": "In our tests on 61 crystals, our DFT code and VASP agreed within 0.05 eV on a centre and 1 point on a share nine times in ten, but another choice of orbitals often changes a share by 10 to 60% of itself, and typically moves a centre by 0.1 eV, or by 0.3 for an early metal's d and 0.7 for a metal's p."}, "notes": ["Our DFT code projects the states on free atoms' orbitals, made orthogonal by Löwdin's method, and our own script averages over energy, so counts and shares are approximate.", "A shell's centre is the mean energy of the middle 80% of its filled states, over all its element's atoms, and its marks are the means around their 10% and 90% points. Its count includes its share of the bonds, so a formally empty shell has one too.", "Energies are from the Fermi level, and states are counted down to −12 eV. A shell may have gaps between its marks, so its centre is a mean and needn't be a level. Weight in a distant band can pull a mark far out, and the centre too.", "Densities of states are of both spins, and are converged to about 5%, except beside narrow peaks and in dips. Those at the Fermi level are averaged over about 0.1 eV, so beside a steep edge they take in its tail.", "The rest of the states lies in shells that aren't named, such as most elements' outer s, or in no orbital, as between the atoms. Most metals' empty p shells aren't projected on, so their neighbours' counts and shares take in part of that weight.", "The remaining notes are on the crystal's structure and ground state.", "r²SCAN can give a metal moments that are too large, or that the real one lacks, and can choose the wrong order."], "caution": "The crystal's structure or ground state is in some doubt; see the notes after the results.", "values": {"filled_shells": {"Mn 3d": {"electrons_per_atom": 5.4, "centre_eV": -2.92, "lower_mark_eV": -4.7, "upper_mark_eV": -1.0}, "Pd 4d": {"electrons_per_atom": 9.4, "centre_eV": -2.69, "lower_mark_eV": -4.7, "upper_mark_eV": -0.8}, "Cu 3d": {"electrons_per_atom": 9.8, "centre_eV": -2.1, "lower_mark_eV": -3.7, "upper_mark_eV": -0.9}}, "states_at_the_fermi_level_per_eV_per_atom": 0.88, "mean_states_per_eV_per_atom_in_ranges_from_the_fermi_level": {"−1.5 to 0 eV": 1.52, "−0.3 to 0 eV": 0.93, "0 to 0.3 eV": 0.64, "0 to 1.5 eV": 0.34}, "shares_at_the_fermi_level_percent": {"Pd 4d": 79, "Mn 3d": 4, "Cu 3d": 1, "the rest": 15}, "states_at_the_fermi_level_per_eV_per_atom_of_its_element": {"Mn 3d": 0.2, "Pd 4d": 0.94, "Cu 3d": 0.18}}, "structure": {"cell": {"a": 3.886, "c": 15.565}, "sites": [["Mn", "1a", 0, 0, 0], ["Mn", "2g", 0, 0, 0.2522], ["Pd", "1c", 0.5, 0.5, 0], ["Pd", "1d", 0.5, 0.5, 0.5], ["Pd", "2h", 0.5, 0.5, 0.2522], ["Pd", "4i", 0, 0.5, 0.1261], ["Pd", "4i", 0, 0.5, 0.3779], ["Cu", "1b", 0, 0, 0.5]], "relaxed_in": "r²SCAN", "starting_structure": "a calculated one from the Alexandria database"}, "ground_state": {"method": "r²SCAN", "program": "our DFT code", "energy_above_hull_meV_per_atom": 9, "magnetic_order": "antiferromagnetic", "kind_of_order_is_decided_in_this_method": false}, "notes_on_the_results": {"notes": ["Within 1.5 eV of the Fermi level the density of states, per eV and atom and averaged over about 0.1 eV, is highest (2.20) at −0.85 eV. Within 1.5 eV of the Fermi level it is lowest (0.17) at the upper end of that range.", "The remaining notes are on the crystal's structure and ground state.", "The magnetic order is undecided, since the lowest states are too close to rank with confidence."]}, "run_times": {"this_property": ["Our DFT code, r²SCAN single point with density of states (32 atoms, 243 k-points, 867-point k-mesh for the density of states, spin-polarised): 6.6 min on 16 vCPUs (AMD EPYC)."]}}